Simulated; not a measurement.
{"formula": "Na5VO4F2", "space_group": "Amm2", "property": "Bader charges", "method": {"name": "r²SCAN, with Bader's analysis of the density", "program": "our DFT code", "known_error": "In our tests on over 100 crystals, our DFT code's and VASP's mean charges of an element differed by 0.01 e in the median, and by about 0.3 e at most, in perchlorates, where our DFT code's match a calculation with all the electrons."}, "notes": ["A Bader charge is not an oxidation state: in a salt it's usually smaller, and in an alloy it also counts how the atoms share the space.", "Our own script averages the atoms' charges, and gives any maximum of the density on a bond between two like atoms of a non-metal or metalloid to those atoms.", "The remaining notes are on the crystal's structure and ground state.", "In a chromate or an alkali metal's vanadate, the gap in r²SCAN can be too wide, as four were by 15 to 23% in our tests."], "values": {"mean_charges_e": {"Na": 0.88, "V": 2.23, "O": -1.22, "F": -0.89}, "mean_basin_volumes_Å3": {"Na": 8.6, "V": 7.6, "O": 18.9, "F": 18.1}}, "structure": {"cell": {"a": 6.581, "b": 9.072, "c": 5.454}, "sites": [["Na", "2a", 0, 0, 0], ["Na", "8f", 0.2538, 0.1882, 0.498], ["V", "2b", 0.5, 0, 0.0177], ["O", "4c", 0.2904, 0, 0.2047], ["O", "4e", 0.5, 0.1528, 0.8313], ["F", "4d", 0, 0.1963, 0.7677]], "relaxed_in": "r²SCAN", "starting_structure": "a calculated one from the Alexandria database"}, "ground_state": {"method": "r²SCAN", "program": "our DFT code", "energy_above_hull_meV_per_atom": 25, "magnetic_order": "none"}, "run_times": {"this_property": ["Our DFT code, r²SCAN single point with Bader charges (12 atoms, 240 k-points): 35 s on 4 vCPUs (Intel Xeon)."]}}